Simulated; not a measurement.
{"material": "MoSi₂ on CdS(000-1)", "family": "semiconductors under one contact", "design": {"semiconductor": "CdS", "face": "(000-1)", "contact": "MoSi2"}, "name": "MoSi₂ on CdS(000-1)", "semiconductor": "CdS", "semiconductor_face": "(000-1)", "contact": "MoSi2", "contact_structure": "MoSi₂ type", "contact_space_group": "I4/mmm", "spin": "none, so any magnetic order is left out", "terminating_element": null, "segregated_element": null, "method": "Periodic cells of alternating semiconductor and contact, each with two interfaces and its own orientation of the contact, which takes the strain. The learned potential PET-MAD chose each cell's endings and arrangement. Our DFT code then relaxed all but the semiconductor's middle in r²SCAN (PAW, 480 eV). A barrier joins r²SCAN's Fermi level to the bulk's HSE06 band edges through the electrostatic potential in that middle, with spin–orbit coupling in the valence edge. It is the named face's, and the interface energy is the mean of that face's and the opposite one's. The interface energy is against the bulk semiconductor and the strained contact, whose strain energy is the learned potential's, at the chemical potentials given, which are in the middle of any range that is left free, and against the pure element for any added atoms. That with no reservoir has each cell at the potentials that favour it least, of those that the two crystals allow. A relaxation has settled once its forces are under 0.12 eV/Å and the next step promises under 0.03 eV, or once they are under 0.35 eV/Å and two steps have gained under 0.03 eV.", "check_against_measurements": {"summary": "The calculated electron barriers were compared with 84 published values, for cleanly laid metals and a few silicides on 16 semiconductors, and their difference between two semiconductors under one contact was 0.42 eV off (root mean square), or 0.38 eV without two partly finished cases. Diamond, SiC, GaN and ZnO were then set aside, as their barriers had been 0.6 to 1.2 eV off in separate checks of changing the contact, and on the other eleven it was 0.30 eV off, against 0.58 eV for predicting none, with barriers that were 0.16 eV too low on average, and nearly 0.4 eV on ZnS, ZnTe and CdTe. The difference between two contacts on one III–V crystal was worse than predicting none, and so was that between two nitrides or other such compounds on Si or Ge. On Ge, counting a later comparison, six of the seven contacts that were calculated under 0.35 eV measure 0.49 to 0.60. The ordered alloys, InAs, GaSb, AlSb, AlP, BP, BAs, BeTe, CdSe, the polar faces of CdS, compound contacts on any of these but Si and Ge, hole barriers, interface energies and the effect of changing the face are unchecked.", "properties": {"electron barrier": {"bar": "missed, with an error in a change of 0.42 eV, against a bar of 0.40 and 1.50 for predicting no change, once two partly finished cases are counted", "least_change_taken_as_resolved": "0.45 eV"}}, "failed": {"a barrier's change between two contacts on one III–V crystal": "an error in a change of 0.22 eV, against a bar of 0.40 and 0.17 for predicting no change", "a barrier's change between two nitrides or other such compounds on Si or Ge": "an error in a change of 0.36 eV, against a bar of 0.40 and 0.26 for predicting no change"}}, "notes": ["with one cell, the barrier is that of the arrangement found, and another search could give a different one", "on this polar face the barrier is rough, as the potential's slope in the semiconductor's middle is followed in a straight line to the face", "every interface is clean and at 0 K; the search lets the outer 3 to 4 Å of each crystal mix, which for a reactive metal can take up most or all of the contact, as that may be only 11 Å thick", "the search is short and can miss the lowest arrangement, and the barriers have no image lowering or band bending", "the k-mesh is shifted to leave out the zone's centre, so states at a band's very edge aren't sampled; a negative barrier means that the Fermi level lies in the band, and its size is rough", "VASP supplied the band edges' small steps from the k-mesh to the true extrema, and the spin–orbit shift", "the search could add or remove outer atoms, so the element that meets the contact needn't be the one that usually ends this face"], "caution": "Some of these results are doubtful; see the notes after them.", "electron_barrier_eV": 0.0, "hole_barrier_eV": 2.16, "hse06_band_gap_eV": 2.16, "interface_energy_J_per_m2": 1.57, "interface_energy_with_no_reservoir_J_per_m2": 2.0, "values_are": "means over the cells", "cells_without_a_result": 0, "barrier_standard_error_eV": 0.14, "barrier_standard_error_is": "from the 0.14 eV by which such a contact's cells usually scatter", "chemical_potentials_against_the_elements_eV": {"Cd": -0.81, "S": -0.81, "Mo": -0.71, "Si": -0.35}, "cells": [{"contact_face": "(110)", "contact_strains_percent": [6.7, 6.3], "area_angstrom2": 60.2, "formula": "Cd28Mo18S32Si36", "electron_barrier_eV": 0.0, "hole_barrier_eV": 2.16, "interface_energy_J_per_m2": 1.57, "rough_electron_barrier_at_the_opposite_face_eV": 0.0, "k_mesh": [4, 4, 1], "largest_force_eV_per_angstrom": 0.091, "relaxation_settled": true, "thickest_mixed_layer_angstrom": 0.0, "contact_atoms": 54, "contact_atoms_over_3.6_angstrom_from_the_semiconductors": 36, "structure_from_the_learned_potential": {"lattice_angstrom": [[8.341, 0.0, 0.0], [4.17, 7.223, 0.0], [-0.815, -2.698, 38.589]], "species": ["Si", "Si", "Si", "Si", "Mo", "Si", "Si", "Mo", "Mo", "Si", "Mo", "Si", "Mo", "Mo", "Si", "Si", "Si", "Si", "S", "S", "S", "S", "Cd", "Cd", "Cd", "Cd", "S", "S", "S", "S", "Cd", "Cd", "Cd", "Cd", "S", "S", "S", "S", "Cd", "Cd", "Cd", "Cd", "S", "S", "S", "S", "Cd", "Cd", "Cd", "Cd", "S", "S", "S", "S", "Cd", "Cd", "Cd", "Cd", "S", "S", "S", "S", "Cd", "Cd", "Cd", "Cd", "S", "S", "S", "S", "Cd", "Cd", "Cd", "Cd", "S", "S", "S", "S", "Si", "Si", "Mo", "Mo", "Mo", "Si", "Si", "Si", "Si", "Mo", "Mo", "Si", "Mo", "Si", "Si", "Si", "Si", "Si", "Si", "Si", "Si", "Mo", "Mo", "Mo", "Si", "Si", "Si", "Si", "Si", "Si", "Mo", "Mo", "Mo", "Si", "Si", "Si"], "cartesian_positions_angstrom": [[3.274, 2.207, -15.241], [8.821, 7.183, -15.23], [4.682, 4.702, -15.22], [7.503, 4.641, -15.175], [10.268, 4.647, -15.26], [8.761, 2.343, -15.156], [11.655, 7.007, -15.092], [6.006, 7.067, -15.118], [6.133, 2.249, -15.097], [9.489, 5.952, -13.199], [3.925, 1.047, -13.079], [1.332, 1.328, -13.065], [3.865, 5.592, -13.037], [8.33, 3.668, -13.035], [2.604, 3.402, -13.073], [5.109, 3.436, -12.97], [6.668, 5.758, -12.941], [6.453, 1.259, -12.665], [8.218, 0.307, -11.611], [10.289, 4.638, -11.329], [6.631, 3.091, -11.3], [7.141, 7.023, -11.144], [0.09, 0.084, -8.942], [8.318, 7.116, -8.885], [10.489, 3.68, -8.825], [6.26, 3.511, -8.746], [4.256, 4.884, -8.12], [6.236, 1.073, -8.091], [2.126, 1.286, -8.068], [8.339, 4.744, -8.033], [6.256, 1.204, -5.5], [8.341, 4.816, -5.5], [2.085, 1.204, -5.5], [4.17, 4.816, -5.5], [0.0, 0.0, -4.666], [10.426, 3.612, -4.666], [8.341, 7.223, -4.666], [6.256, 3.612, -4.666], [0.0, 0.0, -2.112], [10.426, 3.612, -2.112], [8.341, 7.223, -2.112], [6.256, 3.612, -2.112], [6.256, 1.204, -1.277], [8.341, 4.816, -1.277], [2.085, 1.204, -1.277], [4.17, 4.816, -1.277], [6.256, 1.204, 1.277], [8.341, 4.816, 1.277], [2.085, 1.204, 1.277], [4.17, 4.816, 1.277], [0.0, 0.0, 2.112], [10.426, 3.612, 2.112], [8.341, 7.223, 2.112], [6.256, 3.612, 2.112], [0.0, 0.0, 4.666], [10.426, 3.612, 4.666], [8.341, 7.223, 4.666], [6.256, 3.612, 4.666], [6.256, 1.204, 5.5], [8.341, 4.816, 5.5], [2.085, 1.204, 5.5], [4.17, 4.816, 5.5], [4.215, 4.792, 8.019], [6.174, 1.088, 8.028], [8.358, 4.919, 8.039], [2.079, 1.218, 8.05], [6.315, 3.54, 8.734], [10.435, 3.662, 8.819], [12.491, 7.195, 8.837], [4.103, 0.034, 9.1], [6.412, 3.404, 11.202], [10.544, 3.825, 11.333], [4.178, 7.046, 11.352], [3.82, 0.174, 11.724], [4.464, 4.655, 12.188], [1.7, 1.501, 12.208], [8.318, 4.839, 12.211], [6.274, 1.037, 12.39], [8.044, 4.276, 14.44], [6.665, 2.041, 14.507], [9.424, 6.837, 14.596], [5.154, 4.388, 14.643], [1.171, 1.941, 14.656], [6.673, 6.79, 14.652], [3.854, 2.014, 14.689], [10.794, 4.365, 14.695], [3.935, 6.782, 14.724], [7.359, 5.535, 16.74], [7.326, 0.809, 16.76], [4.612, 0.717, 16.753], [3.163, 3.176, 16.834], [10.053, 5.644, 16.748], [5.925, 3.208, 16.779], [8.742, 3.148, 16.778], [1.767, 0.812, 16.787], [4.583, 5.513, 16.801], [12.178, 6.836, 18.978], [3.836, 1.995, 19.012], [8.008, 4.408, 18.979], [5.268, 4.387, 19.0], [9.415, 6.776, 18.987], [9.418, 1.962, 18.989], [6.66, 1.943, 18.995], [10.822, 4.357, 19.003], [6.667, 6.73, 18.959], [1.763, 0.792, 21.158], [5.91, 3.212, 21.216], [10.112, 5.611, 21.231], [7.34, 5.578, 21.196], [7.314, 0.756, 21.194], [3.182, 3.195, 21.204], [8.752, 3.144, 21.181], [4.551, 5.538, 21.217], [4.602, 0.712, 21.219]]}, "structure_relaxed_in_r2scan": {"lattice_angstrom": [[8.341, 0.0, 0.0], [4.17, 7.223, 0.0], [-0.809, -2.714, 38.612]], "species": ["Si", "Si", "Si", "Si", "Mo", "Si", "Si", "Mo", "Mo", "Si", "Mo", "Si", "Mo", "Mo", "Si", "Si", "Si", "Si", "S", "S", "S", "S", "Cd", "Cd", "Cd", "Cd", "S", "S", "S", "S", "Cd", "Cd", "Cd", "Cd", "S", "S", "S", "S", "Cd", "Cd", "Cd", "Cd", "S", "S", "S", "S", "Cd", "Cd", "Cd", "Cd", "S", "S", "S", "S", "Cd", "Cd", "Cd", "Cd", "S", "S", "S", "S", "Cd", "Cd", "Cd", "Cd", "S", "S", "S", "S", "Cd", "Cd", "Cd", "Cd", "S", "S", "S", "S", "Si", "Si", "Mo", "Mo", "Mo", "Si", "Si", "Si", "Si", "Mo", "Mo", "Si", "Mo", "Si", "Si", "Si", "Si", "Si", "Si", "Si", "Si", "Mo", "Mo", "Mo", "Si", "Si", "Si", "Si", "Si", "Si", "Mo", "Mo", "Mo", "Si", "Si", "Si"], "cartesian_positions_angstrom": [[3.267, 2.243, -15.25], [8.764, 7.178, -15.238], [4.682, 4.678, -15.218], [7.469, 4.663, -15.183], [10.295, 4.637, -15.257], [8.75, 2.325, -15.161], [11.659, 7.02, -15.136], [6.023, 7.08, -15.123], [6.105, 2.253, -15.109], [9.423, 5.925, -13.243], [3.909, 1.08, -13.095], [1.3, 1.371, -13.063], [3.843, 5.665, -13.099], [8.281, 3.69, -13.061], [2.663, 3.411, -13.072], [5.232, 3.438, -12.901], [6.618, 5.734, -12.904], [6.483, 0.803, -12.958], [8.232, 0.344, -11.587], [10.27, 4.593, -11.318], [6.621, 3.14, -11.234], [7.106, 7.049, -11.139], [0.082, 0.098, -8.924], [8.366, 7.128, -8.922], [10.49, 3.649, -8.869], [6.25, 3.606, -8.791], [4.216, 4.903, -8.078], [6.24, 1.137, -8.067], [2.146, 1.27, -8.044], [8.365, 4.764, -8.014], [6.256, 1.204, -5.5], [8.341, 4.816, -5.5], [2.085, 1.204, -5.5], [4.17, 4.816, -5.5], [0.0, 0.0, -4.666], [10.426, 3.612, -4.666], [8.341, 7.223, -4.666], [6.256, 3.612, -4.666], [0.0, 0.0, -2.112], [10.426, 3.612, -2.112], [8.341, 7.223, -2.112], [6.256, 3.612, -2.112], [6.256, 1.204, -1.277], [8.341, 4.816, -1.277], [2.085, 1.204, -1.277], [4.17, 4.816, -1.277], [6.256, 1.204, 1.277], [8.341, 4.816, 1.277], [2.085, 1.204, 1.277], [4.17, 4.816, 1.277], [0.0, 0.0, 2.112], [10.426, 3.612, 2.112], [8.341, 7.223, 2.112], [6.256, 3.612, 2.112], [0.0, 0.0, 4.666], [10.426, 3.612, 4.666], [8.341, 7.223, 4.666], [6.256, 3.612, 4.666], [6.256, 1.204, 5.5], [8.341, 4.816, 5.5], [2.085, 1.204, 5.5], [4.17, 4.816, 5.5], [4.253, 4.77, 8.041], [6.182, 1.121, 8.043], [8.362, 4.907, 8.058], [2.085, 1.21, 8.066], [6.344, 3.543, 8.834], [10.452, 3.655, 8.794], [12.49, 7.189, 8.801], [4.12, 0.033, 9.081], [6.394, 3.495, 11.355], [10.573, 3.799, 11.322], [4.109, 7.132, 11.326], [3.795, 0.193, 11.735], [4.41, 4.757, 12.151], [1.684, 1.5, 12.165], [8.433, 4.9, 12.243], [6.258, 1.073, 12.47], [8.041, 4.354, 14.458], [6.836, 2.146, 14.494], [9.419, 6.716, 14.535], [5.198, 4.359, 14.664], [1.155, 1.964, 14.665], [6.622, 6.754, 14.614], [3.784, 2.036, 14.675], [10.848, 4.345, 14.686], [3.883, 6.72, 14.703], [7.338, 5.558, 16.753], [7.283, 0.81, 16.734], [4.592, 0.696, 16.704], [3.151, 3.168, 16.841], [10.067, 5.628, 16.744], [5.903, 3.165, 16.776], [8.73, 3.148, 16.78], [1.788, 0.797, 16.76], [4.587, 5.498, 16.784], [12.179, 6.82, 18.977], [3.844, 1.979, 19.006], [7.998, 4.397, 18.98], [5.266, 4.382, 19.0], [9.419, 6.766, 18.987], [9.401, 1.938, 18.984], [6.661, 1.928, 18.988], [10.818, 4.353, 19.006], [6.657, 6.733, 18.958], [1.766, 0.776, 21.172], [5.913, 3.193, 21.217], [10.1, 5.603, 21.23], [7.335, 5.582, 21.206], [7.305, 0.756, 21.209], [3.177, 3.172, 21.2], [8.749, 3.122, 21.198], [4.558, 5.537, 21.229], [4.59, 0.712, 21.22]]}}], "notes_on_the_results": {"notes": ["in cell 1 the two interfaces together are rich in the semiconductor's anions, as the search could choose among a face's endings and add atoms; a real contact with fewer to draw on could have another barrier", "at electron barriers under 0.18 eV the Fermi level is inside r²SCAN's own conduction band, whose electrons may hold the barrier up", "the search could add or remove atoms at the chemical potentials given, as if from a reservoir, and the interface energy includes what that gained; had the two crystals been their only source, with pure elements left over, the same cells would give 2.00 J/m², or less if those elements reacted in turn", "the calculated gap is 0.2 to 0.4 eV narrower than the measured one"]}, "run_times": ["structure search with the learned potential PET-MAD (114 atoms): 408 s on 16 vCPUs (Intel Xeon).", "r²SCAN relaxation in our DFT code (114 atoms): 187 s on 16 vCPUs (AMD EPYC).", "r²SCAN single point in our DFT code (114 atoms): 287 s on 16 vCPUs (AMD EPYC)."]}